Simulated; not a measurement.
{"formula": "La2Au4Ga3Ge", "space_group": "P-4m2", "property": "Mössbauer parameters", "of": {"nucleus": "197Au"}, "method": {"name": "r²SCAN", "program": "dft", "known_error": "Those of linear gold(I) were 11 to 38% too small, and those of square-planar gold(III) up to 1.9 mm/s off, most of all where the measured one is near zero."}, "notes": ["Spin–orbit coupling is left out, which can move the gradients at and beside Au. In our tests it moved some heavy elements' by next to nothing, and Bi's in Bi₂Se₃ by over half.", "The line was fitted to shifts from −1.47 to +2.45 mm/s, so one outside that range may be further off."], "caution": "Some of these results are doubtful; see the notes after them.", "values": {"sites": {"Au1": {"isomer_shift_mm_per_s": null, "quadrupole_splitting_mm_per_s": -0.79, "Vzz_1e21_V_per_m2": -7.41, "asymmetry": 0, "Vzz_axis": "along c"}, "Au2": {"isomer_shift_mm_per_s": null, "quadrupole_splitting_mm_per_s": -0.71, "Vzz_1e21_V_per_m2": -6.69, "asymmetry": 0, "Vzz_axis": "along c"}, "Au3": {"isomer_shift_mm_per_s": null, "quadrupole_splitting_mm_per_s": -0.22, "Vzz_1e21_V_per_m2": -2.06, "asymmetry": 0.41, "Vzz_axis": "at right angles to c"}}}, "structure": {"cell": {"a": 4.487, "c": 10.383}, "sites": [["La", "2g", 0, 0.5, 0.251], ["Au", "1a", 0, 0, 0], ["Au", "1b", 0.5, 0.5, 0], ["Au", "2g", 0, 0.5, 0.6282], ["Ga", "1c", 0.5, 0.5, 0.5], ["Ga", "2g", 0, 0.5, 0.8712], ["Ge", "1d", 0, 0, 0.5]], "relaxed_in": "r²SCAN", "starting_structure": "a calculated one from the Alexandria database"}, "ground_state": {"method": "r²SCAN", "program": "dft", "energy_above_hull_meV_per_atom": 23, "magnetic_order": "none"}, "notes_on_the_results": {"notes": ["The parameters are for atoms at rest. Velocities are for the γ ray of 77.3 keV. The splitting has the sign of eQVzz, for the ground level's tabulated quadrupole moment Q of +547 mb (Stone, IAEA, INDC(NDS)-0833, 2021). A site's number counts its element's sites in the structure's order.", "At Au1 the isomer shift comes out as +3.32 mm/s.", "At Au1, a coarser mesh of k-points changes the quadrupole splitting by 0.06 mm/s.", "At Au2 the isomer shift comes out as +3.31 mm/s.", "At Au2, a coarser mesh of k-points changes the quadrupole splitting by 0.04 mm/s.", "At Au3 the isomer shift comes out as +4.12 mm/s.", "At Au3, a coarser mesh of k-points changes the quadrupole splitting by 0.05 mm/s.", "By Löwdin's projections in the DFT code, Au1's d orbitals hold 9.58 electrons, and dxy + dx²−y² − (dxz + dyz)/2 − dz² is +0.02, with z along the axis of Vzz; Au2's d orbitals hold 9.58 electrons, and dxy + dx²−y² − (dxz + dyz)/2 − dz² is +0.02, with z along the axis of Vzz; Au3's d orbitals hold 9.51 electrons, and dxy + dx²−y² − (dxz + dyz)/2 − dz² is 0.00, with z along the axis of Vzz. These counts move charge from anions to cations, so they compare only between sites with like neighbours, and to about 0.03 electron. A positive imbalance makes Vzz more positive, but uneven p orbitals, which aren't counted, often outweigh it.", "The isomer shift is against a source in Pt, from the density at the nucleus by a straight line that is fitted to the measured shifts of 12 sites. It misses those by nearly a fifth of their range, so the shift isn't given as a value."]}, "run_times": {"this_property": ["r²SCAN single point with electric field gradients (10 atoms, 1,960 k-points): 4.6 min on 4 vCPUs (Intel Xeon).", "r²SCAN single point with electric field gradients on a coarser k-mesh as a check (10 atoms, 864 k-points): 1.8 min on 4 vCPUs (Intel Xeon).", "r²SCAN single point (10 atoms, 432 k-points): 48 s on 4 vCPUs (AMD EPYC).", "Together these used 29 vCPU-minutes."]}}